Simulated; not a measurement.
{"formula": "Ca2GaSbSe5", "space_group": "Cmc2_1", "property": "orbital make-up of the electronic states", "method": {"name": "r²SCAN+rVV10, with Löwdin's projections of the states", "program": "our DFT code", "known_error": "In our tests on 61 crystals, our DFT code and VASP agreed within 0.05 eV on a centre and 1 point on a share nine times in ten, but another choice of orbitals often changes a share by 10 to 60% of itself, and typically moves a centre by 0.1 eV, or by 0.3 for an early metal's d and 0.7 for a metal's p."}, "notes": ["Our DFT code projects the states on free atoms' orbitals, made orthogonal by Löwdin's method, and our own script averages over energy, so counts and shares are approximate.", "A shell's centre is the mean energy of the middle 80% of its filled states, over all its element's atoms, and its marks are the means around their 10% and 90% points. Its count includes its share of the bonds, so a formally empty shell has one too.", "Energies are from the valence-band top, and states are counted down to −17 eV. A shell may have gaps between its marks, so its centre is a mean and needn't be a level. Weight in a distant band can pull a mark far out, and the centre too.", "The shares of the highest filled and the lowest empty state are means over any states that are degenerate with them. Those within 0.3 eV can differ, since a flatter band nearby can outweigh that state.", "The rest of the states lies in shells that aren't named, such as most elements' outer s, or in no orbital, as between the atoms. Most metals' empty p shells aren't projected on, so their neighbours' counts and shares take in part of that weight.", "The empty d shell of Ca is projected on for the shares, and not for the counts.", "The d shell of Ca is wide enough to take in part of the neighbours' states, so its weight in the filled states can be too high.", "These states are calculated without spin–orbit coupling, which would split Sb 5p and Se 4p.", "The remaining notes are on the crystal's structure and ground state.", "Without spin–orbit coupling, a narrow gap in r²SCAN+rVV10 of a compound of Sb, Te, Hg or Tl can be too wide as well as too narrow."], "values": {"filled_shells": {"Ga 4s": {"electrons_per_atom": 1.0, "centre_eV": -7.74, "lower_mark_eV": -13.9, "upper_mark_eV": -4.6}, "Ga 4p": {"electrons_per_atom": 1.8, "centre_eV": null, "lower_mark_eV": null, "upper_mark_eV": -2.1}, "Sb 5s": {"electrons_per_atom": 1.9, "centre_eV": -8.29, "lower_mark_eV": -13.0, "upper_mark_eV": -0.9}, "Sb 5p": {"electrons_per_atom": 2.4, "centre_eV": null, "lower_mark_eV": null, "upper_mark_eV": -2.2}, "Se 4p": {"electrons_per_atom": 4.8, "centre_eV": -2.74, "lower_mark_eV": -5.2, "upper_mark_eV": -1.2}}, "shares_within_0.3_eV_of_the_valence_band_top_percent": {"Se 4p": 71, "Sb 5s": 16, "Ca 3d": 4, "Sb 5p": 4, "Ga 4p": 1, "the rest": 3}, "shares_within_0.3_eV_of_the_conduction_band_bottom_percent": {"Ga 4s": 29, "Se 4p": 25, "Sb 5p": 13, "Ga 4p": 12, "Ca 3d": 4, "the rest": 16}, "shares_of_the_highest_filled_state_percent": {"Se 4p": 71, "Sb 5s": 17, "Ca 3d": 4, "Sb 5p": 4, "Ga 4p": 2, "the rest": 2}, "shares_of_the_lowest_empty_state_percent": {"Ga 4s": 35, "Se 4p": 23, "Ga 4p": 12, "Sb 5p": 9, "Ca 3d": 4, "the rest": 17}}, "structure": {"cell": {"a": 3.979, "b": 17.992, "c": 12.521}, "sites": [["Ca", "4a", 0, 0.1117, 0], ["Ca", "4a", 0, 0.124, 0.3552], ["Ga", "4a", 0, 0.4458, 0.2534], ["Sb", "4a", 0, 0.2074, 0.6519], ["Se", "4a", 0, 0.0332, 0.6443], ["Se", "4a", 0, 0.2839, 0.9967], ["Se", "4a", 0, 0.3193, 0.3225], ["Se", "4a", 0, 0.3543, 0.6759], ["Se", "4a", 0, 0.4915, 0.9184]], "relaxed_in": "r²SCAN+rVV10", "starting_structure": "a calculated one from the Alexandria database"}, "ground_state": {"method": "r²SCAN+rVV10", "program": "our DFT code", "energy_above_hull_meV_per_atom": 43, "magnetic_order": "none"}, "notes_on_the_results": {"notes": ["Part of Ga 4p lies far down, among the s bands, which pull its lower mark down to −13.3 eV, and can pull its centre too, which comes out at −6.41 eV, so neither is given as a value.", "Part of Sb 5p lies far down, among the s bands, which pull its lower mark down to −11.6 eV, and can pull its centre too, which comes out at −4.64 eV, so neither is given as a value."]}, "run_times": {"this_property": ["Our DFT code, r²SCAN+rVV10 single point with density of states, 2 runs (18 atoms, 147 k-points, 980-point k-mesh for the density of states): 2.9 to 3.1 min each on 16 vCPUs (AMD EPYC).", "Of these, the runs added for the analysis of the shells (methods run: r²SCAN+rVV10) used 46 vCPU-minutes.", "Of these, the runs added for the analysis of the band edges (methods run: r²SCAN+rVV10) used 49 vCPU-minutes.", "A calculation may also rest on runs that weren't added for it."]}}